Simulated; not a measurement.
{"formula": "Ac2SF4", "space_group": "R-3m", "property": "band gap", "method": {"name": "HSE06, without phonons or spin–orbit coupling, but for the values that name the coupling", "program": "dft", "known_error": "In our tests on crystals other than halides to which it gave 4 to 6 eV, HSE06 missed 14 measured band gaps by 0.4 eV on average, nearly always too narrow, and 28 edges of absorption by as much, either way."}, "notes": ["The change that spin–orbit coupling makes to the gap is from HSE06 made self-consistent with it.", "Coordinates of k are in the reciprocal axes of the conventional cell."], "values": {"band_gap_eV": 5.29, "gap_type": "direct", "valence_top_at": "zone-boundary point k = (0, 0, 1.5)", "conduction_bottom_at": "zone-boundary point k = (0, 0, 1.5)", "least_direct_gap_eV": 5.29, "band_gap_with_spin_orbit_eV": 5.19, "least_direct_gap_with_spin_orbit_eV": 5.19}, "structure": {"cell": {"a": 4.302, "c": 23.337}, "sites": [["Ac", "6c", 0, 0, 0.2457], ["S", "3a", 0, 0, 0], ["F", "6c", 0, 0, 0.138], ["F", "6c", 0, 0, 0.4295]], "relaxed_in": "r²SCAN", "starting_structure": "a calculated one from the Alexandria database"}, "ground_state": {"method": "r²SCAN", "program": "dft", "energy_above_hull_meV_per_atom": 0, "band_gap_eV": 4.71, "band_gap_with_spin_orbit_eV": 4.62, "magnetic_order": "none"}, "run_times": {"this_property": ["HSE06 single point with band energies (7 atoms, 49 k-points, bands at 3 k-points): 9 s on 16 vCPUs (AMD EPYC).", "HSE06 single point (7 atoms, 32 k-points): 7 s on 16 vCPUs (AMD EPYC).", "HSE06+SOC single point (7 atoms, 32 k-points): 96 s on 16 vCPUs (AMD EPYC).", "Together these used 30 vCPU-minutes."]}}